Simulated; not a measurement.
{"property": "binding energies and charge levels of a defect pair", "host": "4H-SiC", "formula": "SiC", "space_group": "P6_3mc", "defect": "F on a site of C next to an interstitial F", "symbol": "F_C–F_i", "method": "The defects' values and the gaps are calculated by DFT, and not measured. The main ones are the hybrid HSE06's, with r²SCAN's beside them where those were obtained. The program is the DFT code, a plane-wave PAW code, at 420 eV, with one mean-value k-point in each supercell. In every functional the cell is held at r²SCAN's lattice, and the host's sites and the distances between them are r²SCAN's. At each charge r²SCAN relaxed many starts in the small cell (sites, bonds made or broken, spins and random moves), and the best of those in the main cell. HSE06 then relaxed the best few at the charges that might be stable, with further starts where a carrier might settle on one atom. In the main cell the lowest states' energies add r²SCAN's change from that k-point to a 2×2×2 mesh. Charged cells have Kumagai and Oba's correction (Phys. Rev. B 89, 195205), by our own code, with the static permittivity. Band edges are the perfect crystal's in the same functional, a hybrid's from a coarse mesh plus r²SCAN's change to a fine one, and they aren't shifted to the measured gap. As a check of the size, r²SCAN's lowest structures were relaxed again in the large cell. There is no spin–orbit coupling, dispersion term or vibrational energy. Each run's spin is collinear and fixed. Open shells with no net spin were tried only on dangling bonds in a covalent crystal, or where some moments had turned over by themselves. Holes on separate anions were mostly tried only with parallel spins, so their net spin is undecided.", "known_error": "Against 60 measured levels of pairs, most of them in Si and none a deep one in an oxide, this method's HSE06 missed by 0.09 eV on average and by at most 0.42, so close levels or spins may be in the wrong order, and 14 of the 60 came out metastable or at or beyond a band's edge. Against 18 measured binding energies HSE06 missed by 0.21 eV on average and by at most 0.74, nearly always binding too strongly. Other functionals' values weren't checked against measurements. Levels in wide-gap oxides and nitrides are probably less sure, since they move with the share of exact exchange. The large cell moved about 95% of r²SCAN's levels and bindings by 0.09 eV or less, though it tends to move a layered host's further. Searching 61 defects again, with three times the random moves, found a lower state in HSE06 for 5 of them, by 0.2 to 0.5 eV, and at 7 of 183 stable charges.", "definitions": "The two parts are nearest neighbours of their kinds of site, and an interstitial lies beside its partner or on an atom beside it. A binding energy is the separate parts' energy less the pair's, so it's positive where they attract. At a fixed charge the parts share it in the cheapest way that their counted states allow, which may leave a hole (h⁺) or an electron (e⁻) to the crystal. At a given Fermi level each has its own stable charge, and electrons come and go at that level. A neutral defect is the lowest of its neutral state and its charged ones with their carriers given to the crystal, at the band's edge or self-trapped. Each charge has the lowest sites, shape and spin that were found for it, so a level may join states on unlike sites. Levels are thermodynamic. Stable charges, structures and unlabelled values are HSE06's. A level at or just beyond an edge is of a localised state, and may lie inside the real gap, above all where HSE06's is too narrow. Another functional's values are for the same charges, from its own valence band, and may lie outside its own gap. They're left out where no such state was obtained in it, or its lowest isn't counted. A state isn't counted if a carrier has over 30% of its weight spread on the far half of the atoms, so shallow, hydrogen-like levels are missing, and such a donor or acceptor shows as charged across the gap. Nor is one in which the host breaks down at an extreme charge, by joining its anions with more holes than the parts bring or by further atoms leaving their sites, though most that have a milder charge's shape do count, as do most pairs with v_O at +2. Such states weren't searched in full. A state's energy is its cell's less the perfect cell's, with its electrons exchanged at the valence band's top and no reservoir for its atoms. Its nearest atoms are in Å from its middle. An atom's moment is the spin in its share of the cell, which can be a neighbour's dangling bond's. A small v is a vacancy.", "notes_with_values_in_HSE06_unless_they_name_another_method": [], "band_gap_eV": {"HSE06": 3.14, "r2SCAN": 2.6}, "binding_energies": {"at_fixed_charge": [{"reaction": "F_C(+3) + F_i(-1) → F_C–F_i(+2)", "binding_eV": {"HSE06": 4.97, "r2SCAN": 4.97, "r2SCAN_in_the_large_cell": 4.99}}, {"reaction": "F_C(+2) + F_i(-1) → F_C–F_i(+1)", "binding_eV": {"HSE06": 3.9, "r2SCAN": 3.9, "r2SCAN_in_the_large_cell": 3.93}}, {"reaction": "F_C(+1) + F_i(-1) → F_C–F_i(0)", "binding_eV": {"HSE06": 2.2, "r2SCAN": 2.32, "r2SCAN_in_the_large_cell": 2.45}}], "by_fermi_level_in_HSE06": [{"fermi_level": "the valence band's top", "reaction": "F_C(+3) + F_i(+1) + 2 e⁻ → F_C–F_i(+2)", "binding_eV": {"HSE06": 3.09}}, {"fermi_level": "mid-gap", "reaction": "F_C(+1) + F_i(-1) → F_C–F_i(+2) + 2 e⁻", "binding_eV": {"HSE06": 4.05}}, {"fermi_level": "the conduction band's bottom", "reaction": "F_C(-1) + F_i(-1) → F_C–F_i(0) + 2 e⁻", "binding_eV": {"HSE06": 1.8}}], "between_neutral_defects_in_HSE06": {"binding_eV": {"HSE06": 5.06}, "with_their_carriers_in_the_crystal": ["F_i(-1)"]}}, "stable_charges_in_HSE06": [2, 1, 0], "charge_transition_levels": [{"transition": "(+2/+1)", "above_valence_band_eV": {"HSE06": 2.28, "r2SCAN": 1.82, "r2SCAN_in_the_large_cell": 1.81}, "below_conduction_band_in_HSE06_eV": 0.86}, {"transition": "(+1/0)", "above_valence_band_eV": {"HSE06": 2.71, "r2SCAN": 2.25, "r2SCAN_in_the_large_cell": 2.16}, "below_conduction_band_in_HSE06_eV": 0.43}], "levels_at_or_just_beyond_an_edge_in_HSE06": [{"transition": "(0/-1)", "above_valence_band_eV": {"HSE06": 3.2, "r2SCAN": 2.72, "r2SCAN_in_the_large_cell": 2.77}, "below_conduction_band_in_HSE06_eV": -0.06}], "parts_alone": {"F_C": {"stable_charges_in_HSE06": [3, 1, 0, -1], "charge_transition_levels": [{"transition": "(+3/+1)", "above_valence_band_eV": {"HSE06": 1.11, "r2SCAN": 0.71, "r2SCAN_in_the_large_cell": 0.71}, "below_conduction_band_in_HSE06_eV": 2.03}, {"transition": "(+1/0)", "above_valence_band_eV": {"HSE06": 2.86, "r2SCAN": 2.4, "r2SCAN_in_the_large_cell": 2.4}, "below_conduction_band_in_HSE06_eV": 0.28}, {"transition": "(0/-1)", "above_valence_band_eV": {"HSE06": 3.02, "r2SCAN": 2.59, "r2SCAN_in_the_large_cell": 2.54}, "below_conduction_band_in_HSE06_eV": 0.12}], "levels_of_metastable_charges_between": [{"transition": "(+3/+2)", "above_valence_band_eV": {"HSE06": 1.21, "r2SCAN": 0.76, "r2SCAN_in_the_large_cell": 0.75}, "below_conduction_band_in_HSE06_eV": 1.93}, {"transition": "(+2/+1)", "above_valence_band_eV": {"HSE06": 1.01, "r2SCAN": 0.67, "r2SCAN_in_the_large_cell": 0.67}, "below_conduction_band_in_HSE06_eV": 2.13}]}, "F_i": {"stable_charges_in_HSE06": [1, -1], "charge_transition_levels": [{"transition": "(+1/-1)", "above_valence_band_eV": {"HSE06": 0.94, "r2SCAN": 0.5, "r2SCAN_in_the_large_cell": 0.51}, "below_conduction_band_in_HSE06_eV": 2.2}]}}, "states": [{"method": "HSE06, with r²SCAN's change to the finer mesh in its energy", "charge": 2, "stable_for_fermi_levels_eV": [0.0, 2.28], "net_spin_μB": 0, "structure": "One F lies between the sites, with 2 Si at 1.76 to 1.80 Å and 1 F at 2.03 Å. One F lies between the sites, with 2 Si at 1.76 to 1.77 Å and 1 F at 2.03 Å. Those two atoms are 2.03 Å apart.", "energy_eV": {"HSE06": -1364.463}, "of_which_Kumagai_Oba_correction_eV": 0.769, "nearest_atoms": ["F 0.73 -0.41 -0.58", "F -0.73 0.41 0.58", "Si 1.83 -1.05 0.63", "Si -1.81 -0.96 0.78", "Si -0.07 2.04 0.78", "Si 0.11 -0.06 -2.23", "C -1.57 2.72 0.01", "C -3.16 0.00 0.01", "C 1.62 0.89 -2.58", "C 3.19 -0.02 -0.01", "C 1.60 -2.74 -0.01", "C -1.57 -0.93 2.59", "C 0.03 -1.85 -2.58", "C 0.01 1.82 2.59"], "next_state_found": {"method": "HSE06, with r²SCAN's change to the finer mesh in its energy", "higher_by_eV": {"HSE06": 0.15}, "net_spin_μB": 0, "structure": "One F lies 0.91 Å from a 4-fold site of C, with 2 Si at 1.77 to 1.79 Å and 1 F at 2.00 Å. One F lies between the sites, with 2 Si at 1.76 to 1.77 Å and 1 F at 2.00 Å. Those two atoms are 2.00 Å apart."}}, {"method": "HSE06, with r²SCAN's change to the finer mesh in its energy", "charge": 1, "stable_for_fermi_levels_eV": [2.28, 2.71], "net_spin_μB": 1, "structure": "One F lies between the sites, with 2 Si at 1.76 to 1.81 Å and 1 F at 2.04 Å. One F lies between the sites, with 2 Si at 1.76 to 1.80 Å and 1 F at 2.04 Å. Those two atoms are 2.04 Å apart. Its largest moments, in μB, are 0.12 on Si and 0.11 on Si.", "energy_eV": {"HSE06": -1362.186}, "of_which_Kumagai_Oba_correction_eV": 0.232, "nearest_atoms": ["F 0.72 -0.39 -0.60", "F -0.72 0.39 0.60", "Si 0.11 -0.06 -2.21", "Si -1.80 -0.99 0.78", "Si -0.04 2.04 0.78", "Si 1.84 -1.05 0.67", "C -3.14 -0.01 0.01", "C -1.56 2.71 0.01", "C 1.62 0.89 -2.59", "C -1.56 -0.93 2.60", "C 0.04 -1.85 -2.58", "C 3.19 -0.01 0.00", "C 0.03 1.81 2.60", "C 1.60 -2.74 0.00"], "next_state_found": {"method": "HSE06, with r²SCAN's change to the finer mesh in its energy", "higher_by_eV": {"HSE06": 0.21}, "net_spin_μB": 1, "structure": "One F lies between the sites, with 2 Si at 1.70 to 1.82 Å and 1 F at 2.01 Å. One F lies between the sites, with 1 Si at 1.63 Å and 1 F at 2.01 Å. A 4-fold site of C is empty, 1.03 Å from the F and 1.02 Å from the F. Those two atoms are 2.01 Å apart. Its largest moments, in μB, are 0.31 on Si."}}, {"method": "HSE06, with r²SCAN's change to the finer mesh in its energy", "charge": 0, "stable_for_fermi_levels_eV": [2.71, 3.14], "net_spin_μB": 0, "structure": "One F lies between the sites, with 2 Si at 1.75 to 1.82 Å and 1 F at 2.04 Å. One F lies 0.99 Å from a 4-fold site of C, with 2 Si at 1.73 to 1.85 Å and 1 F at 2.04 Å. Those two atoms are 2.04 Å apart.", "energy_eV": {"HSE06": -1359.475}, "of_which_Kumagai_Oba_correction_eV": 0, "nearest_atoms": ["F 0.03 0.82 0.61", "F -0.03 -0.82 -0.61", "Si -0.01 -0.12 -2.19", "Si 1.76 1.04 0.79", "Si -1.78 1.03 0.77", "Si -0.01 -2.13 0.70", "C 1.57 2.70 0.01", "C -1.59 -0.96 -2.59", "C -1.57 2.69 0.01", "C 1.58 0.86 2.61", "C 1.57 -0.96 -2.58", "C -1.59 0.86 2.60", "C -1.58 -2.77 0.00", "C 1.57 -2.75 0.00"], "next_state_found": {"method": "HSE06, with r²SCAN's change to the finer mesh in its energy", "higher_by_eV": {"HSE06": 0.05}, "net_spin_μB": 0, "structure": "One F lies 0.99 Å from a 4-fold site of C, with 2 Si at 1.68 to 1.86 Å and 1 F at 2.01 Å. One F lies between the sites, with 1 Si at 1.61 Å and 1 F at 2.01 Å. Those two atoms are 2.01 Å apart. Of the host's other atoms, these have drawn together: Si–Si from 3.08 to 2.56 Å, Si–Si from 3.08 to 2.50 Å and Si–Si from 3.08 to 2.52 Å."}}, {"method": "HSE06, with r²SCAN's change to the finer mesh in its energy", "charge": -1, "stable_for_fermi_levels_eV": null, "net_spin_μB": 1, "structure": "One F lies 0.79 Å from a 4-fold site of C, with 1 Si at 1.58 Å and 1 F at 2.01 Å. One F lies between the sites, with 1 Si at 1.61 Å and 1 F at 2.01 Å. Those two atoms are 2.01 Å apart. Of the host's other atoms, these have drawn together: Si–Si from 3.08 to 2.53 Å, Si–Si from 3.08 to 2.50 Å and Si–Si from 3.08 to 2.49 Å. Its largest moments, in μB, are 0.33 on Si.", "energy_eV": {"HSE06": -1356.276}, "of_which_Kumagai_Oba_correction_eV": 0.073}, {"method": "HSE06, with r²SCAN's change to the finer mesh in its energy", "charge": -2, "stable_for_fermi_levels_eV": null, "net_spin_μB": 0, "structure": "One F lies between the sites, with 1 Si at 1.59 Å and 1 F at 2.00 Å. One F lies 0.95 Å from a 4-fold site of C, with 1 Si at 1.60 Å and 1 F at 2.00 Å. Those two atoms are 2.00 Å apart. Of the host's other atoms, these have drawn together: Si–Si from 3.08 to 2.50 Å, Si–Si from 3.08 to 2.50 Å, Si–Si from 3.08 to 2.53 Å, Si–Si from 3.08 to 2.51 Å and Si–Si from 3.08 to 2.51 Å, and 1 more pairs.", "energy_eV": {"HSE06": -1353.047}, "of_which_Kumagai_Oba_correction_eV": 0.419}, {"method": "HSE06, with r²SCAN's change to the finer mesh in its energy", "charge": -3, "stable_for_fermi_levels_eV": null, "net_spin_μB": 1, "structure": "One F lies 0.79 Å from a 4-fold site of C, with 1 Si at 1.57 Å and 1 F at 2.03 Å. One F lies between the sites, with 1 Si at 1.63 Å and 1 F at 2.03 Å. Those two atoms are 2.03 Å apart. Of the host's other atoms, these have drawn together: Si–Si from 3.08 to 2.52 Å, Si–Si from 3.08 to 2.49 Å, Si–Si from 3.08 to 2.50 Å, Si–Si from 3.08 to 2.54 Å and Si–Si from 3.08 to 2.48 Å, and 1 more pairs. Its largest moments, in μB, are 0.18 on Si.", "energy_eV": {"HSE06": -1349.156}, "of_which_Kumagai_Oba_correction_eV": 1.05}], "search": {"charges_tried": [-4, -3, -2, -1, 0, 1, 2, 3, 4], "r2SCAN_relaxations_in_the_small_cell": 542, "r2SCAN_relaxations_in_the_main_cell": 45, "HSE06_relaxations": 21}, "host_crystal": {"lattice": "relaxed in r²SCAN", "primitive_cell_Å": ["3.0775 0.0000 0.0000", "-1.5388 2.6652 0.0000", "0.0000 0.0000 10.0765"], "atoms_Å": ["Si 0.0000 0.0000 10.0762", "Si 0.0000 0.0000 5.0380", "Si 0.0000 1.7768 2.5194", "Si 1.5388 0.8884 7.5577", "C 0.0000 0.0000 1.8885", "C 0.0000 0.0000 6.9268", "C 0.0000 1.7768 4.4143", "C 1.5388 0.8884 9.4526"], "static_permittivity_in_r2SCAN_xx_yy_zz": [9.7, 9.7, 10.4], "supercells": {"small": {"atoms": 96, "nearest_image_Å": 10.7}, "main": {"atoms": 160, "nearest_image_Å": 12.3, "matrix": [[0, 4, 0], [2, -1, -1], [-5, -2, 0]], "k_point": [0.188, 0.145, 0.25]}, "large": {"atoms": 320, "nearest_image_Å": 15.9}}}, "run_times": ["search of many r²SCAN relaxations, four at a time, in the small cell, 14 runs (96 to 97 atoms): 698 to 1,334 s each on 16 vCPUs (AMD EPYC).", "r²SCAN relaxation, in the main cell, 46 runs: 28 to 175 s each on 8 vCPUs (AMD EPYC, Intel Xeon).", "HSE06 band edges, in the primitive cell (8 atoms): 8 s on 32 vCPUs (AMD EPYC).", "r²SCAN band edges, in the primitive cell, 2 runs (8 atoms): 6 to 10 s each on 32 vCPUs (AMD EPYC).", "HSE06 relaxation, in the main cell, 22 runs: 5 to 15 s each on one H100.", "r²SCAN single point, in the main cell on 2×2×2 k-points, 33 runs: 29 to 83 s each on 16 vCPUs (AMD EPYC).", "r²SCAN single point, in the main cell, 14 runs: 20 to 55 s each on 8 vCPUs (AMD EPYC).", "r²SCAN relaxation, in the large cell: 31 s on 32 vCPUs (AMD EPYC).", "r²SCAN relaxation, in the large cell, 5 runs: 5 to 8 s each on one H100."]}